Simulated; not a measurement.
{"series": "Crystals of Hf and Si", "what_changes": "the composition, and with it the structure", "about": "These values are gathered from the members' own records, and the series may have further members that aren't given here. A pair of members is compared in the methods that have both. The methods disagree on it if two put it in opposite orders, each by more than any stated margin, and it's otherwise too close to tell if one is within that margin. Signs are counted likewise. A percentage is null where the mean size is within the margin. Agreement between methods doesn't show that they're right.", "quantities": [{"quantity": "the static energy of formation from the elements, in eV an atom", "methods_and_checks": ["Plane-wave PAW DFT, with no Hubbard U or spin–orbit coupling. rev-vdW-DF2 made the structures, and the other functionals are single points on those. Each energy had a search for lower electronic states, and is extrapolated to no smearing. optB88-vdW is close kin to rev-vdW-DF2, so their agreement shows little, and RPBE has no dispersion, which leaves layered and molecular crystals strained or unbound. Against 26 measured enthalpies of formation of silicides and aluminides, the mean absolute error was 0.032 eV an atom (5.9% of the mean size) in rev-vdW-DF2, 0.046 (8.6%) in r²SCAN+rVV10, 0.049 (9.1%) in optB88-vdW and 0.026 (4.8%) in RPBE. In rev-vdW-DF2, 226 differences between them of over 0.1 eV an atom (0.29 on average) were 15% off, and 100% had the right sign. So rev-vdW-DF2 met our pass mark (0.07 eV an atom and 15%, with differences under 50% off and 85% right in sign). Other solids weren't checked."], "members": [{"member": "Hf2Si in I4/mcm (140)", "rev-vdW-DF2": -0.724, "r²SCAN+rVV10": -0.81, "optB88-vdW": -0.671, "RPBE": -0.721}, {"member": "Hf5Si3 in P6_3/mcm (193)", "rev-vdW-DF2": -0.727, "r²SCAN+rVV10": -0.805, "optB88-vdW": -0.673, "RPBE": -0.719}, {"member": "Hf3Si2 in P4/mbm (127)", "rev-vdW-DF2": -0.784, "r²SCAN+rVV10": -0.865, "optB88-vdW": -0.726, "RPBE": -0.772}, {"member": "Hf5Si4 in P4_12_12 (92)", "rev-vdW-DF2": -0.787, "r²SCAN+rVV10": -0.866, "optB88-vdW": -0.726, "RPBE": -0.773}, {"member": "HfSi in Pnma (62)", "rev-vdW-DF2": -0.796, "r²SCAN+rVV10": -0.882, "optB88-vdW": -0.725, "RPBE": -0.782}, {"member": "HfSi2 in Cmcm (63)", "rev-vdW-DF2": -0.553, "r²SCAN+rVV10": -0.589, "optB88-vdW": -0.473, "RPBE": -0.527}], "agreement": {"margin": 0.01, "all methods": {"on_each_member's_sign": {"agree": 6, "disagree": 0}, "on_each_pair's_order": {"agree": 11, "disagree": 0, "too_close_to_tell": 4}}, "r²SCAN+rVV10 against rev-vdW-DF2": {"on_each_member's_sign": {"agree": 6, "disagree": 0}, "on_each_pair's_order": {"agree": 12, "disagree": 0, "too_close_to_tell": 3}, "mean_difference": -0.0743, "mean_absolute_difference_as_percent_of_the_mean_size": 10.2, "mean_absolute_difference_in_changes_between_members_as_percent_of_their_mean_size": 18.9}, "optB88-vdW against rev-vdW-DF2": {"on_each_member's_sign": {"agree": 6, "disagree": 0}, "on_each_pair's_order": {"agree": 11, "disagree": 0, "too_close_to_tell": 4}, "mean_difference": 0.0628, "mean_absolute_difference_as_percent_of_the_mean_size": 8.6, "mean_absolute_difference_in_changes_between_members_as_percent_of_their_mean_size": 12.9}, "RPBE against rev-vdW-DF2": {"on_each_member's_sign": {"agree": 6, "disagree": 0}, "on_each_pair's_order": {"agree": 11, "disagree": 0, "too_close_to_tell": 4}, "mean_difference": 0.0128, "mean_absolute_difference_as_percent_of_the_mean_size": 1.8, "mean_absolute_difference_in_changes_between_members_as_percent_of_their_mean_size": 9.2}}}]}